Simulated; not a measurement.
{"series": "added F (3/2 for each (1×1) cell), on bare B2 (110) faces of the class: metal", "what_changes": "the material, and with it the slab's cell and thickness", "about": "These values are gathered from the members' own records, and the series may have further members that aren't given here. A pair of members is compared in the methods that have both. The methods disagree on it if two put it in opposite orders, each by more than any stated margin, and it's otherwise too close to tell if one is within that margin. Signs are counted likewise. A percentage is null where the mean size is within the margin. Agreement between methods doesn't show that they're right.", "quantities": [{"quantity": "the mean energy of 1/2 F₂(g) → F(surface), in eV", "methods_and_checks": ["r²SCAN+rVV10, on the lowest structures that a search on learned potentials and DFT's relaxations found. A mean or a change counts from the starting surface. RPBE and rev-vdW-DF2 are single points on the r²SCAN+rVV10 structures and lattice, and of those only rev-vdW-DF2 has dispersion. The cell keeps the untreated lattice, so a modified layer can be strained. Energies have no zero-point, thermal or spin–orbit terms, and none is a barrier. Against measurements, r²SCAN+rVV10 overbound atoms on metals by a mean 12% of their bonds (28% for halogens), where RPBE erred by 5%, and its shifts of levels were off by 38%. Both missed our marks."], "members": [{"member": "bare NiAl(110), at 13.0 per nm²", "note": "Back bonds broken in the cell: 34. Added atoms that lie beneath a neighbour: 0. Atoms other than H, N, O, S and halogens that lie over 1.2 Å from the starting places that they best match: 4 Al (up to 4.6 Å; 4 lifted by over 1.5 Å, and at most 3.7) and 4 Ni (up to 2.7 Å). With so many moved, another matching of the atoms could give far fewer broken and new bonds. New bonds among the surface's own atoms: 18 Ni–Ni and 8 Al–Ni.", "r²SCAN+rVV10": -4.48, "RPBE": -3.86, "rev-vdW-DF2": -4.27}, {"member": "bare RuAl(110), at 12.0 per nm²", "note": "Back bonds broken in the cell: 25. Added atoms that lie beneath a neighbour: 0. Atoms other than H, N, O, S and halogens that lie over 1.2 Å from the starting places that they best match: 4 Al (up to 3.1 Å; 4 lifted by over 1.5 Å, and at most 2.1) and 4 Ru (up to 2.5 Å). With so many moved, another matching of the atoms could give far fewer broken and new bonds. New bonds among the surface's own atoms: 16 Ru–Ru and 1 Al–Al. Its own record lists a doubt.", "r²SCAN+rVV10": -4.31, "RPBE": -3.76, "rev-vdW-DF2": -4.08}], "agreement": {"margin": 0.03, "all methods": {"on_each_member's_sign": {"agree": 2, "disagree": 0}, "on_each_pair's_order": {"agree": 1, "disagree": 0}}, "RPBE against r²SCAN+rVV10": {"on_each_member's_sign": {"agree": 2, "disagree": 0}, "on_each_pair's_order": {"agree": 1, "disagree": 0}, "mean_difference": 0.585, "mean_absolute_difference_as_percent_of_the_mean_size": 13.3, "mean_absolute_difference_in_changes_between_members_as_percent_of_their_mean_size": 41.2}, "rev-vdW-DF2 against r²SCAN+rVV10": {"on_each_member's_sign": {"agree": 2, "disagree": 0}, "on_each_pair's_order": {"agree": 1, "disagree": 0}, "mean_difference": 0.22, "mean_absolute_difference_as_percent_of_the_mean_size": 5.0, "mean_absolute_difference_in_changes_between_members_as_percent_of_their_mean_size": 11.8}}}, {"quantity": "the change of the work function, in eV", "methods_and_checks": ["r²SCAN+rVV10, on the lowest structures that a search on learned potentials and DFT's relaxations found. A mean or a change counts from the starting surface. RPBE and rev-vdW-DF2 are single points on the r²SCAN+rVV10 structures and lattice, and of those only rev-vdW-DF2 has dispersion. The cell keeps the untreated lattice, so a modified layer can be strained. Energies have no zero-point, thermal or spin–orbit terms, and none is a barrier. Against measurements, r²SCAN+rVV10 overbound atoms on metals by a mean 12% of their bonds (28% for halogens), where RPBE erred by 5%, and its shifts of levels were off by 38%. Both missed our marks. A rebuilt layer's shift of levels depends on the structure that its search ended in, which all the methods share. In 76 such layers a second search moved it by a mean 22% (0.24 eV) in r²SCAN+rVV10, and by up to 2 eV, with a change of sign. It moved 78 plain overlayers' shifts by a mean 4%, and seven of those by 0.05 to 0.5 eV."], "members": [{"member": "bare NiAl(110), at 13.0 per nm²", "r²SCAN+rVV10": -0.39, "RPBE": -0.32, "rev-vdW-DF2": -0.28}, {"member": "bare RuAl(110), at 12.0 per nm²", "note": "Its own record lists a doubt.", "r²SCAN+rVV10": 0.36, "RPBE": 0.38, "rev-vdW-DF2": 0.36}], "agreement": {"margin": 0.03, "all methods": {"on_each_member's_sign": {"agree": 2, "disagree": 0}, "on_each_pair's_order": {"agree": 1, "disagree": 0}}, "RPBE against r²SCAN+rVV10": {"on_each_member's_sign": {"agree": 2, "disagree": 0}, "on_each_pair's_order": {"agree": 1, "disagree": 0}, "mean_difference": 0.045, "mean_absolute_difference_as_percent_of_the_mean_size": 12.0, "mean_absolute_difference_in_changes_between_members_as_percent_of_their_mean_size": 6.7}, "rev-vdW-DF2 against r²SCAN+rVV10": {"on_each_member's_sign": {"agree": 2, "disagree": 0}, "on_each_pair's_order": {"agree": 1, "disagree": 0}, "mean_difference": 0.055, "mean_absolute_difference_as_percent_of_the_mean_size": 14.7, "mean_absolute_difference_in_changes_between_members_as_percent_of_their_mean_size": 14.7}}}]}